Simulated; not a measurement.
{"series": "recombinative desorption, as the site changes (reaction: H* + H* → H₂(g); crystal: Si; face: (001)-2×1; cover of the other sites: H; site's atoms: Si and C)", "what_changes": "the site", "about": "These values are gathered from the members' own records, and the series may have further members that aren't given here. A pair of members is compared in the methods that have both. The methods disagree on it if two put it in opposite orders, each by more than any stated margin, and it's otherwise too close to tell if one is within that margin. Signs are counted likewise. A percentage is null where the mean size is within the margin. Agreement between methods doesn't show that they're right.", "quantities": [{"quantity": "the barrier from the lowest earlier minimum on the surface to the saddle, in eV", "methods_and_checks": ["Plane-wave PAW DFT on slabs in the DFT code, with no zero-point terms. A learned potential proposed the structures, r²SCAN+rVV10 converged them, and any other method is a single point on those. This sort of step missed our check against measurements. Against 6 measured barriers to the desorption of H₂ from Si, Ge and diamond, and of HCl and HBr from Ge, with zero-point terms added and the lowest of our mechanisms for each, r²SCAN+rVV10 was off by 0.33 eV on average (15% of their mean size), and too high in 4. On the same structures the error was 0.34 eV (15%) in HSE06-D3(BJ), 0.43 eV (19%) in rev-vdW-DF2, 0.49 eV (21%) in RPBE. Of 8 differences over 0.3 eV between those cases, r²SCAN+rVV10 had the right sign in 8, and was off by 0.63 eV (39%) on average. Most of the references rest on desorption peaks with an assumed prefactor, and are uncertain by about 15%. The largest misses, on diamond, are each for one mechanism. RPBE has no dispersion term, so can put a state that dispersion binds, as it does a large adsorbed molecule, far too high. The methods' agreement is therefore also counted without it. A value “on a cluster” is a hybrid's on the slab, corrected to the named method on a cluster that is cut from it, and so isn't independent of that hybrid's."], "members": [{"member": "at neighbouring atoms of two dimers in one row (Si–H and C–H)", "r²SCAN+rVV10": 3.15, "CCSD(T) on a cluster": 3.36, "HSE06-D3(BJ)": 3.22, "rev-vdW-DF2": 2.9, "RPBE": 2.98, "ωB97M-V on a cluster": 3.64}, {"member": "at the two atoms of one dimer (Si–H and C–H)", "r²SCAN+rVV10": 3.03, "CCSD(T) on a cluster": 3.28, "HSE06-D3(BJ)": 3.05, "rev-vdW-DF2": 2.91, "RPBE": 2.93, "ωB97M-V": 3.28}], "agreement": {"margin": 0.03, "all methods but CCSD(T) on a cluster and RPBE and ωB97M-V on a cluster": {"on_each_member's_sign": {"agree": 2, "disagree": 0}, "on_each_pair's_order": {"agree": 0, "disagree": 0, "too_close_to_tell": 1}}, "all methods": {"on_each_member's_sign": {"agree": 2, "disagree": 0}, "on_each_pair's_order": {"agree": 0, "disagree": 0, "too_close_to_tell": 1}}, "HSE06-D3(BJ) against r²SCAN+rVV10": {"on_each_member's_sign": {"agree": 2, "disagree": 0}, "on_each_pair's_order": {"agree": 1, "disagree": 0}, "mean_difference": 0.045, "mean_absolute_difference_as_percent_of_the_mean_size": 1.5, "mean_absolute_difference_in_changes_between_members_as_percent_of_their_mean_size": 41.7}, "rev-vdW-DF2 against r²SCAN+rVV10": {"on_each_member's_sign": {"agree": 2, "disagree": 0}, "on_each_pair's_order": {"agree": 0, "disagree": 0, "too_close_to_tell": 1}, "mean_difference": -0.185, "mean_absolute_difference_as_percent_of_the_mean_size": 6.0, "mean_absolute_difference_in_changes_between_members_as_percent_of_their_mean_size": 108.3}, "CCSD(T) on a cluster against r²SCAN+rVV10": {"on_each_member's_sign": {"agree": 2, "disagree": 0}, "on_each_pair's_order": {"agree": 1, "disagree": 0}, "mean_difference": 0.23, "mean_absolute_difference_as_percent_of_the_mean_size": 7.4, "mean_absolute_difference_in_changes_between_members_as_percent_of_their_mean_size": 33.3}, "RPBE against r²SCAN+rVV10": {"on_each_member's_sign": {"agree": 2, "disagree": 0}, "on_each_pair's_order": {"agree": 1, "disagree": 0}, "mean_difference": -0.135, "mean_absolute_difference_as_percent_of_the_mean_size": 4.4, "mean_absolute_difference_in_changes_between_members_as_percent_of_their_mean_size": 58.3}}}, {"quantity": "the largest rise on the whole way from the reactants to the products, any desorption included, in eV", "methods_and_checks": ["Plane-wave PAW DFT on slabs in the DFT code, with no zero-point terms. A learned potential proposed the structures, r²SCAN+rVV10 converged them, and any other method is a single point on those. This sort of step missed our check against measurements. Against 6 measured barriers to the desorption of H₂ from Si, Ge and diamond, and of HCl and HBr from Ge, with zero-point terms added and the lowest of our mechanisms for each, r²SCAN+rVV10 was off by 0.33 eV on average (15% of their mean size), and too high in 4. On the same structures the error was 0.34 eV (15%) in HSE06-D3(BJ), 0.43 eV (19%) in rev-vdW-DF2, 0.49 eV (21%) in RPBE. Of 8 differences over 0.3 eV between those cases, r²SCAN+rVV10 had the right sign in 8, and was off by 0.63 eV (39%) on average. Most of the references rest on desorption peaks with an assumed prefactor, and are uncertain by about 15%. The largest misses, on diamond, are each for one mechanism. RPBE has no dispersion term, so can put a state that dispersion binds, as it does a large adsorbed molecule, far too high. The methods' agreement is therefore also counted without it. A value “on a cluster” is a hybrid's on the slab, corrected to the named method on a cluster that is cut from it, and so isn't independent of that hybrid's."], "members": [{"member": "at neighbouring atoms of two dimers in one row (Si–H and C–H)", "r²SCAN+rVV10": 3.15, "CCSD(T) on a cluster": 3.36, "HSE06-D3(BJ)": 3.22, "rev-vdW-DF2": 2.9, "RPBE": 2.98, "ωB97M-V on a cluster": 3.64}, {"member": "at the two atoms of one dimer (Si–H and C–H)", "r²SCAN+rVV10": 3.03, "CCSD(T) on a cluster": 3.28, "HSE06-D3(BJ)": 3.05, "rev-vdW-DF2": 2.91, "RPBE": 2.93, "ωB97M-V": 3.28}], "agreement": {"margin": 0.03, "all methods but CCSD(T) on a cluster and RPBE and ωB97M-V on a cluster": {"on_each_member's_sign": {"agree": 2, "disagree": 0}, "on_each_pair's_order": {"agree": 0, "disagree": 0, "too_close_to_tell": 1}}, "all methods": {"on_each_member's_sign": {"agree": 2, "disagree": 0}, "on_each_pair's_order": {"agree": 0, "disagree": 0, "too_close_to_tell": 1}}, "HSE06-D3(BJ) against r²SCAN+rVV10": {"on_each_member's_sign": {"agree": 2, "disagree": 0}, "on_each_pair's_order": {"agree": 1, "disagree": 0}, "mean_difference": 0.045, "mean_absolute_difference_as_percent_of_the_mean_size": 1.5, "mean_absolute_difference_in_changes_between_members_as_percent_of_their_mean_size": 41.7}, "rev-vdW-DF2 against r²SCAN+rVV10": {"on_each_member's_sign": {"agree": 2, "disagree": 0}, "on_each_pair's_order": {"agree": 0, "disagree": 0, "too_close_to_tell": 1}, "mean_difference": -0.185, "mean_absolute_difference_as_percent_of_the_mean_size": 6.0, "mean_absolute_difference_in_changes_between_members_as_percent_of_their_mean_size": 108.3}, "CCSD(T) on a cluster against r²SCAN+rVV10": {"on_each_member's_sign": {"agree": 2, "disagree": 0}, "on_each_pair's_order": {"agree": 1, "disagree": 0}, "mean_difference": 0.23, "mean_absolute_difference_as_percent_of_the_mean_size": 7.4, "mean_absolute_difference_in_changes_between_members_as_percent_of_their_mean_size": 33.3}, "RPBE against r²SCAN+rVV10": {"on_each_member's_sign": {"agree": 2, "disagree": 0}, "on_each_pair's_order": {"agree": 1, "disagree": 0}, "mean_difference": -0.135, "mean_absolute_difference_as_percent_of_the_mean_size": 4.4, "mean_absolute_difference_in_changes_between_members_as_percent_of_their_mean_size": 58.3}}}, {"quantity": "the reaction energy, in eV", "methods_and_checks": ["Plane-wave PAW DFT on slabs in the DFT code, with no zero-point terms. A learned potential proposed the structures, r²SCAN+rVV10 converged them, and any other method is a single point on those. This sort of step missed our check against measurements. Against 6 measured barriers to the desorption of H₂ from Si, Ge and diamond, and of HCl and HBr from Ge, with zero-point terms added and the lowest of our mechanisms for each, r²SCAN+rVV10 was off by 0.33 eV on average (15% of their mean size), and too high in 4. On the same structures the error was 0.34 eV (15%) in HSE06-D3(BJ), 0.43 eV (19%) in rev-vdW-DF2, 0.49 eV (21%) in RPBE. Of 8 differences over 0.3 eV between those cases, r²SCAN+rVV10 had the right sign in 8, and was off by 0.63 eV (39%) on average. Most of the references rest on desorption peaks with an assumed prefactor, and are uncertain by about 15%. The largest misses, on diamond, are each for one mechanism. RPBE has no dispersion term, so can put a state that dispersion binds, as it does a large adsorbed molecule, far too high. The methods' agreement is therefore also counted without it. A value “on a cluster” is a hybrid's on the slab, corrected to the named method on a cluster that is cut from it, and so isn't independent of that hybrid's."], "members": [{"member": "at neighbouring atoms of two dimers in one row (Si–H and C–H)", "r²SCAN+rVV10": 2.74, "HSE06-D3(BJ)": 2.89, "rev-vdW-DF2": 2.61, "RPBE": 2.49}, {"member": "at the two atoms of one dimer (Si–H and C–H)", "r²SCAN+rVV10": 2.28, "CCSD(T) on a cluster": 2.29, "HSE06-D3(BJ)": 2.39, "rev-vdW-DF2": 2.08, "RPBE": 1.99, "ωB97M-V": 2.45}], "agreement": {"margin": 0.03, "all methods but RPBE and CCSD(T) on a cluster": {"on_each_member's_sign": {"agree": 2, "disagree": 0}, "on_each_pair's_order": {"agree": 1, "disagree": 0}}, "all methods": {"on_each_member's_sign": {"agree": 2, "disagree": 0}, "on_each_pair's_order": {"agree": 1, "disagree": 0}}, "HSE06-D3(BJ) against r²SCAN+rVV10": {"on_each_member's_sign": {"agree": 2, "disagree": 0}, "on_each_pair's_order": {"agree": 1, "disagree": 0}, "mean_difference": 0.13, "mean_absolute_difference_as_percent_of_the_mean_size": 5.2, "mean_absolute_difference_in_changes_between_members_as_percent_of_their_mean_size": 8.7}, "rev-vdW-DF2 against r²SCAN+rVV10": {"on_each_member's_sign": {"agree": 2, "disagree": 0}, "on_each_pair's_order": {"agree": 1, "disagree": 0}, "mean_difference": -0.165, "mean_absolute_difference_as_percent_of_the_mean_size": 6.6, "mean_absolute_difference_in_changes_between_members_as_percent_of_their_mean_size": 15.2}, "RPBE against r²SCAN+rVV10": {"on_each_member's_sign": {"agree": 2, "disagree": 0}, "on_each_pair's_order": {"agree": 1, "disagree": 0}, "mean_difference": -0.27, "mean_absolute_difference_as_percent_of_the_mean_size": 10.8, "mean_absolute_difference_in_changes_between_members_as_percent_of_their_mean_size": 8.7}}}]}